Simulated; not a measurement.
{"formula": "Cu3Au", "space_group": "Pm-3m", "property": "the elastic constants, and the bulk, shear and Young's moduli", "method": {"name": "small strains, starting from the crystal as relaxed in r²SCAN+rVV10", "program": "our DFT code", "run_in": "r²SCAN+rVV10", "as_run": ["Our DFT code strained the relaxed crystal, in r²SCAN+rVV10."], "in_general": "The cell is strained slightly along each independent direction, its atoms are relaxed, and the elastic constants are read from the stresses, in the ground state's own method and magnetic order. The moduli are Hill's means for a dense polycrystal at 0 K. They say how a perfect crystal gives at first, and nothing of when it yields or breaks. Our DFT code, VASP or ABINIT gives the forces and stresses, and our own scripts fit the constants to them. Outside our DFT code they also relax the atoms, and they correct VASP's stress for its cutoff.", "caveats": ["It also exists as a random alloy. This is the ordered form, which has the same cubic axes."]}, "notes": ["Our DFT code strained the relaxed crystal, in r²SCAN+rVV10."], "values": {"bulk_modulus_in_GPa": 170, "shear_modulus_in_GPa": 55, "Young's_modulus_in_GPa": 150}, "structure": {"cell": {"a": 3.717}, "sites": [["Cu", "3c", 0, 0.5, 0.5], ["Au", "1a", 0, 0, 0]], "relaxed_in": "r²SCAN+rVV10", "starting_structure": "a measured one from the Crystallography Open Database"}, "notes_on_the_results": {"notes": ["Elastic constants in GPa (atoms relaxed under strains of about 2%): C₁₁ = 213, C₁₂ = 149, C₄₄ = 80.0.", "A polycrystal, by Hill's mean: bulk modulus 170 GPa, shear modulus 55.3 GPa, Young's modulus 150 GPa, Poisson's ratio 0.35."]}, "run_times": {"this_calculation": ["Our DFT code, r²SCAN+rVV10 relaxation in a fixed cell for the elastic constants, 2 runs (4 atoms, 20×20×20 k-mesh, 1 step): 18 to 19 s each on 16 vCPUs (AMD EPYC)."]}}